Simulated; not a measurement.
{"material": "Fm-3m Ir(100) on I4/mcm Cr₅B₃(001)", "family": "joints between two conductors", "design": {"substrate": "Cr5B3", "film": "Ir", "fit": 1}, "method": "One abrupt interface between two stoichiometric slabs in vacuum, at 0 K, with the film strained to the substrate. Indices are on the axes of each space group's standard setting. Each crystal was relaxed beforehand in r²SCAN+rVV10 in VASP. The learned potential PET-MAD ranked its faces and endings, and with D3 chose the arrangement, and but for magnetic metals and some other magnets set the film's thinning and inner displacements and each slab's far face, which DFT holds as they are. r²SCAN+rVV10 in our DFT code (PAW, 480 eV, dipole correction) relaxed up to 6 Å on each side of the interface, and the same atoms of each slab alone, for up to three pairs of endings. The values are those of the pair with the highest work of separation less the cost of its two cuts, which is the potential's less what the bare slabs gain in DFT.", "check_against_measurements": {"summary": "The works were compared with published values for 30 pairs. The 6 pairs of solid elements, whose values rest on estimated surface energies, were 0.27 J/m² off (root mean square), but the 24 of a metal on a carbide, nitride or boride, mostly measured as liquid drops and then raised by 28% (the median by which the solid metals' calculated surface energies exceed their liquids' measured surface tensions), were 1.3 J/m² too high on average, and their differences hardly beat predicting none (1.15 against 1.26 J/m²). The work functions of 41 faces, nearly all of elements, were 0.31 eV off, and 0.11 eV too low on average. Works between other compounds, and the distance, are unchecked. About a fifth of the library was added after this comparison: most of its magnets, ordered alloys and semimetals, every crystal of over 24 atoms, and those with Pr, Nd or a noble gas.", "properties": {"work of separation": {"bar": "missed, with an error in a change of 1.18 J/m², against a bar of 0.45 and 1.44 for predicting no change", "least_change_taken_as_resolved": "1.45 J/m²"}, "contact potential": {"bar": "missed, with an error in a change of 0.41 eV, against a bar of 0.30 and 0.82 for predicting no change", "least_change_taken_as_resolved": "0.45 eV"}}}, "warnings": ["Nothing tests how far the two crystals would react in time, or whether this interface could be grown. Other faces, endings or oxygen contents can give very different values."], "substrate": {"formula": "Cr5B3", "space_group": "I4/mcm", "lattice_lengths_A": [5.404, 5.404, 9.836], "face": "(001)", "cells_in_the_ending": 1, "outer_planes_before_relaxing": "Cr₄, Cr₂B₄ at 1.4 Å, Cr₄ at 2.9 Å", "on_the_relaxed_bare_face": "each element's outermost atom lies at a depth of 0.0 Å for Cr and 1.3 Å for B", "bare_work_function_eV": 4.41}, "film": {"formula": "Ir", "space_group": "Fm-3m", "lattice_lengths_A": [3.833, 3.833, 3.833], "face": "(100)", "cells_in_the_ending": 1, "outer_planes_before_relaxing": "Ir, Ir at 1.9 Å", "note": "The lattice lengths are the unstrained crystal's, and the bare levels the strained film's.", "bare_work_function_eV": 5.73}, "fit": "4 cells of Ir(100) on 1 of Cr₅B₃(001), with [01-1] along [100], in 29.2 Å² and 76 atoms; the film is strained by −0.3% and −0.3% in the plane and +0.3% along its normal", "values": {"work_of_separation_J_per_m2": 7.33, "shortest_distance_across_A": 2.44, "contact_potential_eV": 1.32}, "standard_errors": {}, "definitions": {"work_of_separation_J_per_m2": "The energy to part the interface into two relaxed slabs, with the film still strained.", "shortest_distance_across_A": "The shortest distance between an atom of the substrate and one of the film.", "contact_potential_eV": "The film's work function less the substrate's, on the bare faces that join."}, "search": ["the learned potential PET-MAD, with D3's dispersion, relaxed 30 placings of 3 pairs of endings, and has a work of separation of 7.45 J/m² for this one", "Cr₅B₃ ends, before relaxing and in one cell of its face, in Cr₄, Cr₂B₄ at 1.4 Å, Cr₄ at 2.9 Å"], "other_endings": ["in the same DFT with Cr₅B₃ ending in B₂, Cr₄ at 1.0 Å, Cr₂B₄ at 2.5 Å, which ranks 1.13 J/m² behind: contact potential +0.29 eV and work of separation 6.20 J/m², with a bare work function of 5.44 eV for Cr₅B₃ and Ir–B nearest across (its joined cell's furthest atom, of B, moved 0.29 Å)", "in the same DFT with Cr₅B₃ ending in B, Cr₄ at 1.0 Å, Cr₂B₄ at 2.5 Å (the cut goes through a plane of B₂, and leaves it partly filled, with B), which ranks 1.18 J/m² behind: contact potential +0.78 eV and work of separation 6.19 J/m², with a bare work function of 4.94 eV for Cr₅B₃ and Ir–B nearest across (its joined cell's furthest atom, of B, moved 0.40 Å)"], "bonding": "shortest distance across 2.44 Å (Ir–Cr, the film's atom first); contacts within 1.17 times their covalent radii and 0.7 Å of both atoms' shortest: Ir–Cr 47.9 per nm² at 2.44–3.25 Å", "structure": {"cell_A": [[5.404, 0.0, 0.0], [0.0, 5.404, 0.0], [0.0, 0.0, 40.32]], "symbols": "B B Cr Cr Cr Cr Cr Cr B B B B Cr Cr Cr Cr B B Cr Cr Cr Cr Cr Cr B B B B Cr Cr Cr Cr B B Cr Cr Cr Cr Cr Cr B B B B Cr Cr Cr Cr Ir Ir Ir Ir Ir Ir Ir Ir Ir Ir Ir Ir Ir Ir Ir Ir Ir Ir Ir Ir Ir Ir Ir Ir Ir Ir Ir Ir", "substrate_atoms": 48, "positions_from_the_learned_potential_A": [[2.7, 2.7, 6.8], [0.0, 0.0, 6.8], [0.97, 3.68, 7.41], [1.73, 0.97, 7.4], [4.43, 1.73, 7.4], [3.67, 4.43, 7.4], [5.4, 0.0, 8.96], [2.7, 2.7, 8.96], [3.33, 0.62, 8.82], [2.08, 4.78, 8.82], [4.78, 3.33, 8.82], [0.62, 2.08, 8.82], [4.48, 1.78, 10.31], [3.63, 4.48, 10.31], [0.92, 3.63, 10.31], [1.78, 0.93, 10.31], [5.4, 5.4, 11.33], [2.7, 2.7, 11.33], [3.63, 0.93, 12.35], [4.48, 3.63, 12.35], [1.78, 4.48, 12.35], [0.93, 1.78, 12.35], [2.7, 2.7, 13.79], [5.4, 5.4, 13.79], [0.64, 3.34, 13.79], [4.77, 2.06, 13.79], [2.06, 0.64, 13.79], [3.34, 4.77, 13.79], [1.78, 4.48, 15.23], [0.93, 1.78, 15.23], [3.63, 0.93, 15.23], [4.48, 3.63, 15.23], [2.7, 2.7, 16.25], [0.0, 5.4, 16.25], [0.93, 3.63, 17.27], [1.77, 0.93, 17.27], [4.47, 1.77, 17.27], [3.63, 4.47, 17.27], [0.0, 5.4, 18.67], [2.7, 2.7, 18.69], [3.32, 0.62, 18.72], [2.08, 4.78, 18.72], [4.78, 3.32, 18.72], [0.62, 2.08, 18.72], [4.43, 1.72, 20.13], [3.68, 4.43, 20.13], [0.97, 3.68, 20.14], [1.72, 0.97, 20.13], [5.4, 2.7, 33.52], [1.34, 1.35, 31.69], [5.4, 2.7, 29.76], [1.34, 1.35, 27.82], [5.4, 2.7, 25.92], [1.31, 1.39, 23.98], [5.4, 2.7, 22.15], [2.7, 2.7, 33.52], [4.05, 1.35, 31.69], [2.69, 2.7, 29.76], [4.04, 1.35, 27.82], [2.69, 2.7, 25.88], [4.01, 1.31, 23.98], [2.7, 2.7, 21.9], [5.4, 5.4, 33.52], [1.34, 4.05, 31.69], [5.4, 0.0, 29.76], [1.34, 4.06, 27.82], [5.4, 5.4, 25.88], [1.38, 4.09, 23.98], [5.4, 5.4, 21.92], [2.7, 5.4, 33.52], [4.05, 4.05, 31.69], [2.69, 0.0, 29.76], [4.04, 4.06, 27.82], [2.69, 0.0, 25.92], [4.08, 4.01, 23.98], [2.69, 5.4, 22.15]], "relaxed_positions_A": [[2.7, 2.7, 6.8], [0.0, 0.0, 6.8], [0.97, 3.68, 7.41], [1.73, 0.97, 7.4], [4.43, 1.73, 7.4], [3.67, 4.43, 7.4], [5.4, 0.0, 8.96], [2.7, 2.7, 8.96], [3.33, 0.62, 8.82], [2.08, 4.78, 8.82], [4.78, 3.33, 8.82], [0.62, 2.08, 8.82], [4.48, 1.78, 10.31], [3.63, 4.48, 10.31], [0.92, 3.63, 10.31], [1.78, 0.93, 10.31], [5.4, 5.4, 11.33], [2.7, 2.7, 11.33], [3.63, 0.93, 12.35], [4.48, 3.63, 12.35], [1.78, 4.48, 12.35], [0.93, 1.78, 12.35], [2.7, 2.7, 13.79], [5.4, 5.4, 13.79], [0.64, 3.34, 13.79], [4.77, 2.06, 13.79], [2.06, 0.64, 13.79], [3.34, 4.77, 13.79], [1.78, 4.48, 15.23], [0.93, 1.78, 15.23], [3.63, 0.93, 15.23], [4.48, 3.63, 15.23], [2.7, 2.7, 16.26], [-0.0, 5.4, 16.26], [0.92, 3.62, 17.28], [1.78, 0.92, 17.28], [4.48, 1.78, 17.28], [3.62, 4.48, 17.28], [-0.0, 5.4, 18.67], [2.7, 2.7, 18.68], [3.32, 0.62, 18.74], [2.08, 4.78, 18.74], [4.78, 3.32, 18.74], [0.62, 2.08, 18.74], [4.42, 1.72, 20.14], [3.69, 4.43, 20.14], [0.98, 3.69, 20.14], [1.72, 0.98, 20.14], [5.41, 2.7, 33.52], [1.35, 1.35, 31.69], [5.4, 2.7, 29.76], [1.35, 1.35, 27.83], [5.4, 2.7, 25.92], [1.32, 1.38, 23.99], [5.4, 2.7, 22.15], [2.71, 2.7, 33.52], [4.05, 1.35, 31.69], [2.7, 2.7, 29.76], [4.05, 1.35, 27.83], [2.7, 2.7, 25.9], [4.02, 1.32, 23.99], [2.7, 2.7, 21.92], [5.41, 5.4, 33.52], [1.35, 4.05, 31.69], [5.4, -0.0, 29.76], [1.35, 4.05, 27.83], [5.4, 5.4, 25.9], [1.38, 4.08, 23.99], [5.4, 5.4, 21.92], [2.71, 5.4, 33.52], [4.05, 4.05, 31.69], [2.7, -0.0, 29.76], [4.05, 4.05, 27.83], [2.7, -0.0, 25.92], [4.08, 4.02, 23.99], [2.7, 5.4, 22.15]], "largest_force_eV_per_A": 0.03}, "run_times": ["structure search with the learned potential PET-MAD and D3 (76 atoms): 133 s on 16 vCPUs (AMD EPYC).", "r²SCAN+rVV10 relaxation of a slab in our DFT code, 7 runs (28 to 76 atoms): 44 to 374 s each on 16 vCPUs (AMD EPYC, Intel Xeon).", "r²SCAN+rVV10 single point of a slab in our DFT code, 7 runs (28 to 76 atoms): 31 to 160 s each on 16 vCPUs (AMD EPYC, Intel Xeon)."]}